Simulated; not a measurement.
{"series": "A molecule breaks one of a surface atom's bonds (the etchant: F₂; the proton's relay: none; the atom's end groups: Cl; the atom's bonds to the solid: 3; the kind of bond: one to the solid)", "what_changes": "the surface and its site", "about": "These values are gathered from the members' own records, and the series may have further members that aren't given here. A pair of members is compared in the methods that have both. The methods disagree on it if two put it in opposite orders, each by more than any stated margin, and it's otherwise too close to tell if one is within that margin. Signs are counted likewise. A percentage is null where the mean size is within the margin. Agreement between methods doesn't show that they're right.", "quantities": [{"quantity": "the reaction energy, in eV", "methods_and_checks": ["Plane-wave PAW DFT on slabs in VASP 6.6.1, with no zero-point terms. A learned potential proposed the structures, r²SCAN+rVV10 converged them, and any other method is a single point on those. Where 17 saddles from the same search were set against experiments, mostly for small molecules on silicon and metals, r²SCAN+rVV10's energy from the gas was off by 0.38 eV on average (70% of their mean size), and too low in 16. Against seven measured activation energies of eliminations from silanes, halodisilanes and germanes in the gas, r²SCAN+rVV10 with zero-point terms was off by 0.18 eV on average (8%), and missed our mark on the changes between like reactions (0.28 eV off, or about 100% of their mean size). On those molecules ωB97M-V (7%) and CCSD(T) (5%) met our marks. The highest step of one atom's removal didn't predict the measured activation energies of eight whole etches of Si and SiO₂, and missed our mark. Three of those, all by halogens or their atoms, had a stage for which no path to a stable product was found, and the other five were off by 0.8 eV on average (about 80%). These checks, and any counts of repeated searches, are from calculations in our DFT code, another code. The quickest 26 of 28 steps that were searched afresh in both codes had the same sort of outcome, though in one a search found only a part of the path. Their r²SCAN+rVV10 barriers and other energies differed by a mean 0.018 eV (under 2%), and by at most 0.05 eV but for two reaction energies (0.13 and 0.28 eV), whose searches probably found different products. The other 2 weren't compared. RPBE has no dispersion term, so can put a state that dispersion binds, as it does a large adsorbed molecule, far too high. The methods' agreement is therefore also counted without it."], "members": [{"member": "Ge(100)-(2×1), with one Cl on each dimer atom; site 1; (*Ge)₂(*GeCl)GeCl; bond to *GeCl (a dimer bond)", "note": "Its own record lists a doubt. A search for the etchant's first reaction there has a record of its own. It's to the lowest product found. The first search's product gives -5.78 eV in r²SCAN+rVV10.", "r²SCAN+rVV10": -6.51, "HSE06-D3(BJ)": -6.22, "rev-vdW-DF2": -6.11, "RPBE": -5.28}, {"member": "Ge(111), with one Cl on each top Ge atom; site 1; (*Ge)₃GeCl; bond to *Ge (a back bond)", "note": "Its own record lists a doubt. A search for the etchant's first reaction there has a record of its own. In the surface after the step F74 lies 2.0 Å under Ge46, where it may not get directly from the gas.", "r²SCAN+rVV10": -5.17, "HSE06-D3(BJ)": -4.79, "rev-vdW-DF2": -4.92, "RPBE": -4.08}, {"member": "Si(111), with one Cl on each top Si atom; site 1; (*Si)₃SiCl; bond to *Si (a back bond)", "note": "Its own record lists a doubt. In the surface after the step F74 lies 1.9 Å under Si46, where it may not get directly from the gas.", "r²SCAN+rVV10": -6.15, "HSE06-D3(BJ)": -5.8, "rev-vdW-DF2": -5.8, "RPBE": -4.86}], "agreement": {"margin": 0.03, "all methods but RPBE": {"on_each_member's_sign": {"agree": 3, "disagree": 0}, "on_each_pair's_order": {"agree": 3, "disagree": 0}}, "all methods": {"on_each_member's_sign": {"agree": 3, "disagree": 0}, "on_each_pair's_order": {"agree": 3, "disagree": 0}}, "HSE06-D3(BJ) against r²SCAN+rVV10": {"on_each_member's_sign": {"agree": 3, "disagree": 0}, "on_each_pair's_order": {"agree": 3, "disagree": 0}, "mean_difference": 0.34, "mean_absolute_difference_as_percent_of_the_mean_size": 5.7, "mean_absolute_difference_in_changes_between_members_as_percent_of_their_mean_size": 6.7}, "rev-vdW-DF2 against r²SCAN+rVV10": {"on_each_member's_sign": {"agree": 3, "disagree": 0}, "on_each_pair's_order": {"agree": 3, "disagree": 0}, "mean_difference": 0.333, "mean_absolute_difference_as_percent_of_the_mean_size": 5.6, "mean_absolute_difference_in_changes_between_members_as_percent_of_their_mean_size": 11.2}, "RPBE against r²SCAN+rVV10": {"on_each_member's_sign": {"agree": 3, "disagree": 0}, "on_each_pair's_order": {"agree": 3, "disagree": 0}, "mean_difference": 1.2, "mean_absolute_difference_as_percent_of_the_mean_size": 20.2, "mean_absolute_difference_in_changes_between_members_as_percent_of_their_mean_size": 14.9}}}]}